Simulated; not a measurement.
{"material": "amorphous Hf₀.₇Nd₀.₃O₁.₃₅N₀.₃₄ on 4H-SiC", "family": "amorphous insulators on GaN and silicon carbide", "design": {"channel": "4H-SiC", "host": "Hf", "guest": "Nd", "share": 0.3, "nitrogen": 0.2}, "what": "one periodic stack of amorphous Hf₀.₇Nd₀.₃O₁.₃₅N₀.₃₄ and 4H-SiC(0001), with two interfaces", "formula": "Hf24Nd10C120H24N14O54Si120", "method": "Quenched from the melt with the learned potential PET-MAD, and partly relaxed in r²SCAN (our DFT code) with the channel's inner planes held. The barriers use this stack's line-up, HSE06 edges for the channel, and dielectric-dependent PBE0 edges for the vibrating glass. The channel is two mirrored halves, whose backs are capped with hydrogen and face each other across a gap.", "check_against_measurements": {"summary": "Barriers for holes were compared with 18 photoemission values from three groups, mostly of simple oxides on GaN. A change of insulator within one group's values was 0.63 eV off, against 1.03 eV for predicting no change, but among the metal oxides alone it was hardly better than predicting no change. Barriers for electrons failed the same check (1.6 eV off, no better than no change), and oxynitrides, the interface's own dipole and the other properties are unchecked.", "properties": {"barrier for holes": {"bar": "missed, with an error in a change of 0.63 eV, where 0.5 was allowed and predicting no change gives 1.03", "least_change_taken_as_resolved": "0.65 eV"}}, "failed": {"barrier for electrons": "an error in a change of 1.63 eV, against a bar of 0.50 and 1.60 for predicting no change"}}, "known_limit": "Against 12 measured cases on GaN and SiC, ten of this method's conduction edges were within about 0.8 eV, as often high as low. MgO's was about 3 eV too low, and that of an oxide of Al and Ti 1.5 eV too high. So a change in the barrier for electrons between insulators was no better than predicting none. Where our DFT code holds a lanthanide's 4f shell in the core, it uses pslibrary's PAW files with an added f projector. That projector was set by agreement with VASP, so a repeat in VASP isn't wholly independent.", "caveats": ["The learned potential treated Nd as La. DFT has Nd with its 4f shell in the core, so the edges leave out any 4f levels.", "By our own rule, a cell is partly crystallised if its cations' strongest Bragg peak is over half a perfect crystal's. Glassy ones have 0.15 to 0.4 of it, and some lie between.", "The hybrid's gaps of these glasses can miss those of real films by about 2 eV either way. Silica's is 9.9 eV against a measured 8.9 (Afanas'ev and Stesmans, 2000), and MgO's barriers on GaN are 2.3 eV for holes and 0.1 for electrons, against a measured 1.2 and 2.8 (Supardan and colleagues, 2019)."], "against_photoemission": "This very pair wasn't compared. In the check's HfO₂ on 4H-SiC, the insulator's conduction edge over the channel's valence edge is 0.23 eV above one group's measured value, and the barrier for holes is 0.57 eV above one group's measured value. Nitrogen moves the valence edge, and this design may miss by another amount.", "quench_ps": 13.8, "partly_crystallised": false, "strongest_bragg_peak_of_the_cations": 0.351, "barriers_ev": {"electrons": 0.367, "holes": 1.128}, "r2scan_gap_at_one_k_point_ev": 0.826, "largest_force_left_ev_angstrom": 0.209, "structure_from_learned_potential": {"lattice_angstrom": [[9.228, 5.328, 0.0], [-9.228, 5.328, 0.0], [0.0, 0.0, 44.35]], "sites_fractional": [["Si", 0.9993, 0.5013, 0.6193], ["Si", 0.1683, 0.8338, 0.6192], ["Si", 0.0063, 0.0021, 0.6144], ["Si", 0.1675, 0.3321, 0.618], ["Si", 0.3302, 0.6616, 0.6176], ["Si", 0.3401, 0.1688, 0.6176], ["Si", 0.5019, 0.5023, 0.6181], ["Si", 0.677, 0.8366, 0.6186], ["Si", 0.5021, 0.9947, 0.6196], ["Si", 0.6685, 0.3395, 0.6173], ["Si", 0.8378, 0.6685, 0.6195], ["Si", 0.8353, 0.1682, 0.6194], ["C", 0.1672, 0.6673, 0.6038], ["C", 0.3366, 0.999, 0.6048], ["C", 0.1731, 0.1693, 0.6028], ["C", 0.3336, 0.4986, 0.6032], ["C", 0.5032, 0.8296, 0.6048], ["C", 0.502, 0.3365, 0.6028], ["C", 0.671, 0.668, 0.6045], ["C", 0.837, 0.0038, 0.6032], ["C", 0.6672, 0.1667, 0.6049], ["C", 0.8362, 0.5031, 0.6035], ["C", 0.0027, 0.833, 0.6033], ["C", 0.0007, 0.334, 0.6045], ["Si", 0.1664, 0.6667, 0.5615], ["Si", 0.334, 0.9996, 0.5618], ["Si", 0.1675, 0.167, 0.5608], ["Si", 0.3332, 0.4996, 0.5611], ["Si", 0.5006, 0.8326, 0.5618], ["Si", 0.5001, 0.334, 0.561], ["Si", 0.6674, 0.6667, 0.5617], ["Si", 0.8341, 0.0008, 0.5609], ["Si", 0.6668, 0.1665, 0.5619], ["Si", 0.834, 0.5008, 0.5614], ["Si", 0.0003, 0.8331, 0.5611], ["Si", 0.9998, 0.3335, 0.5618], ["C", 0.1667, 0.5, 0.5471], ["C", 0.3333, 0.8333, 0.5471], ["C", 0.1667, 1.0, 0.5471], ["C", 0.3333, 0.3333, 0.5471], ["C", 0.5, 0.6667, 0.5471], ["C", 0.5, 0.1667, 0.5471], ["C", 0.6667, 0.5, 0.5471], ["C", 0.8333, 0.8333, 0.5471], ["C", 0.6667, 1.0, 0.5471], ["C", 0.8333, 0.3333, 0.5471], ["C", 0.0, 0.6667, 0.5471], ["C", 0.0, 0.1667, 0.5471], ["Si", 0.1667, 0.5, 0.5044], ["Si", 0.3333, 0.8333, 0.5044], ["Si", 0.1667, 1.0, 0.5044], ["Si", 0.3333, 0.3333, 0.5044], ["Si", 0.5, 0.6667, 0.5044], ["Si", 0.5, 0.1667, 0.5044], ["Si", 0.6667, 0.5, 0.5044], ["Si", 0.8333, 0.8333, 0.5044], ["Si", 0.6667, 1.0, 0.5044], ["Si", 0.8333, 0.3333, 0.5044], ["Si", 0.0, 0.6667, 0.5044], ["Si", 0.0, 0.1667, 0.5044], ["C", 0.1667, 0.6667, 0.4901], ["C", 0.3333, 0.0, 0.4901], ["C", 0.1667, 0.1667, 0.4901], ["C", 0.3333, 0.5, 0.4901], ["C", 0.5, 0.8333, 0.4901], ["C", 0.5, 0.3333, 0.4901], ["C", 0.6667, 0.6667, 0.4901], ["C", 0.8333, 0.0, 0.4901], ["C", 0.6667, 0.1667, 0.4901], ["C", 0.8333, 0.5, 0.4901], ["C", 0.0, 0.8333, 0.4901], ["C", 0.0, 0.3333, 0.4901], ["Si", 0.1667, 0.6667, 0.4476], ["Si", 0.3333, 0.0, 0.4476], ["Si", 0.1667, 0.1667, 0.4476], ["Si", 0.3333, 0.5, 0.4476], ["Si", 0.5, 0.8333, 0.4476], ["Si", 0.5, 0.3333, 0.4476], ["Si", 0.6667, 0.6667, 0.4476], ["Si", 0.8333, 0.0, 0.4476], ["Si", 0.6667, 0.1667, 0.4476], ["Si", 0.8333, 0.5, 0.4476], ["Si", 0.0, 0.8333, 0.4476], ["Si", 0.0, 0.3333, 0.4476], ["C", 1.0, 0.5, 0.4335], ["C", 0.1667, 0.8333, 0.4335], ["C", 0.0, 0.0, 0.4335], ["C", 0.1667, 0.3333, 0.4335], ["C", 0.3333, 0.6667, 0.4335], ["C", 0.3333, 0.1667, 0.4335], ["C", 0.5, 0.5, 0.4335], ["C", 0.6667, 0.8333, 0.4335], ["C", 0.5, 1.0, 0.4335], ["C", 0.6667, 0.3333, 0.4335], ["C", 0.8333, 0.6667, 0.4335], ["C", 0.8333, 0.1667, 0.4335], ["Si", 1.0, 0.5, 0.3908], ["Si", 0.1667, 0.8333, 0.3908], ["Si", 0.0, 0.0, 0.3908], ["Si", 0.1667, 0.3333, 0.3908], ["Si", 0.3333, 0.6667, 0.3908], ["Si", 0.3333, 0.1667, 0.3908], ["Si", 0.5, 0.5, 0.3908], ["Si", 0.6667, 0.8333, 0.3908], ["Si", 0.5, 1.0, 0.3908], ["Si", 0.6667, 0.3333, 0.3908], ["Si", 0.8333, 0.6667, 0.3908], ["Si", 0.8333, 0.1667, 0.3908], ["C", 0.1667, 0.6667, 0.3766], ["C", 0.3333, 0.0, 0.3766], ["C", 0.1667, 0.1667, 0.3766], ["C", 0.3333, 0.5, 0.3766], ["C", 0.5, 0.8333, 0.3766], ["C", 0.5, 0.3333, 0.3766], ["C", 0.6667, 0.6667, 0.3766], ["C", 0.8333, 0.0, 0.3766], ["C", 0.6667, 0.1667, 0.3766], ["C", 0.8333, 0.5, 0.3766], ["C", 0.0, 0.8333, 0.3766], ["C", 0.0, 0.3333, 0.3766], ["H", 0.1667, 0.6667, 0.3525], ["H", 0.3333, 0.0, 0.3525], ["H", 0.1667, 0.1667, 0.3525], ["H", 0.3333, 0.5, 0.3525], ["H", 0.5, 0.8333, 0.3525], ["H", 0.5, 0.3333, 0.3525], ["H", 0.6667, 0.6667, 0.3525], ["H", 0.8333, 0.0, 0.3525], ["H", 0.6667, 0.1667, 0.3525], ["H", 0.8333, 0.5, 0.3525], ["H", 0.0, 0.8333, 0.3525], ["H", 0.0, 0.3333, 0.3525], ["Si", 0.9991, 0.5034, 0.0008], ["Si", 0.1639, 0.8343, 0.9993], ["Si", 0.0026, 0.0044, 0.9987], ["Si", 0.1709, 0.3376, 0.0004], ["Si", 0.3293, 0.6695, 1.0], ["Si", 0.3303, 0.1659, 0.0001], ["Si", 0.4999, 0.5081, 0.9996], ["Si", 0.6626, 0.8357, 0.9974], ["Si", 0.5009, 0.0067, 0.0009], ["Si", 0.6642, 0.3376, 0.9996], ["Si", 0.8308, 0.671, 0.9989], ["Si", 0.8358, 0.1719, 0.9991], ["C", 0.1636, 0.6694, 0.0143], ["C", 0.3314, 0.0007, 0.014], ["C", 0.1664, 0.169, 0.0141], ["C", 0.3325, 0.5045, 0.0144], ["C", 0.4985, 0.8371, 0.0139], ["C", 0.4971, 0.3356, 0.0134], ["C", 0.6667, 0.6726, 0.0137], ["C", 0.8337, 0.0032, 0.0119], ["C", 0.6696, 0.1722, 0.0137], ["C", 0.8315, 0.5031, 0.0136], ["C", 0.9994, 0.8371, 0.0135], ["C", 0.0012, 0.3361, 0.0137], ["Si", 0.1662, 0.6674, 0.0568], ["Si", 0.3327, 0.9997, 0.0568], ["Si", 0.1665, 0.1669, 0.0568], ["Si", 0.3333, 0.5009, 0.0568], ["Si", 0.5, 0.8337, 0.0564], ["Si", 0.4995, 0.3338, 0.0564], ["Si", 0.6668, 0.6681, 0.0563], ["Si", 0.8333, 0.0002, 0.0559], ["Si", 0.6676, 0.1677, 0.0567], ["Si", 0.8328, 0.5007, 0.0565], ["Si", 0.9997, 0.834, 0.0564], ["Si", 0.0001, 0.3335, 0.0567], ["C", 0.1667, 0.5, 0.0708], ["C", 0.3333, 0.8333, 0.0708], ["C", 0.1667, 1.0, 0.0708], ["C", 0.3333, 0.3333, 0.0708], ["C", 0.5, 0.6667, 0.0708], ["C", 0.5, 0.1667, 0.0708], ["C", 0.6667, 0.5, 0.0708], ["C", 0.8333, 0.8333, 0.0708], ["C", 0.6667, 1.0, 0.0708], ["C", 0.8333, 0.3333, 0.0708], ["C", 0.0, 0.6667, 0.0708], ["C", 0.0, 0.1667, 0.0708], ["Si", 0.1667, 0.5, 0.1135], ["Si", 0.3333, 0.8333, 0.1135], ["Si", 0.1667, 1.0, 0.1135], ["Si", 0.3333, 0.3333, 0.1135], ["Si", 0.5, 0.6667, 0.1135], ["Si", 0.5, 0.1667, 0.1135], ["Si", 0.6667, 0.5, 0.1135], ["Si", 0.8333, 0.8333, 0.1135], ["Si", 0.6667, 1.0, 0.1135], ["Si", 0.8333, 0.3333, 0.1135], ["Si", 0.0, 0.6667, 0.1135], ["Si", 0.0, 0.1667, 0.1135], ["C", 0.1667, 0.6667, 0.1278], ["C", 0.3333, 0.0, 0.1278], ["C", 0.1667, 0.1667, 0.1278], ["C", 0.3333, 0.5, 0.1278], ["C", 0.5, 0.8333, 0.1278], ["C", 0.5, 0.3333, 0.1278], ["C", 0.6667, 0.6667, 0.1278], ["C", 0.8333, 0.0, 0.1278], ["C", 0.6667, 0.1667, 0.1278], ["C", 0.8333, 0.5, 0.1278], ["C", 0.0, 0.8333, 0.1278], ["C", 0.0, 0.3333, 0.1278], ["Si", 0.1667, 0.6667, 0.1703], ["Si", 0.3333, 0.0, 0.1703], ["Si", 0.1667, 0.1667, 0.1703], ["Si", 0.3333, 0.5, 0.1703], ["Si", 0.5, 0.8333, 0.1703], ["Si", 0.5, 0.3333, 0.1703], ["Si", 0.6667, 0.6667, 0.1703], ["Si", 0.8333, 0.0, 0.1703], ["Si", 0.6667, 0.1667, 0.1703], ["Si", 0.8333, 0.5, 0.1703], ["Si", 0.0, 0.8333, 0.1703], ["Si", 0.0, 0.3333, 0.1703], ["C", 1.0, 0.5, 0.1844], ["C", 0.1667, 0.8333, 0.1844], ["C", 0.0, 0.0, 0.1844], ["C", 0.1667, 0.3333, 0.1844], ["C", 0.3333, 0.6667, 0.1844], ["C", 0.3333, 0.1667, 0.1844], ["C", 0.5, 0.5, 0.1844], ["C", 0.6667, 0.8333, 0.1844], ["C", 0.5, 1.0, 0.1844], ["C", 0.6667, 0.3333, 0.1844], ["C", 0.8333, 0.6667, 0.1844], ["C", 0.8333, 0.1667, 0.1844], ["Si", 1.0, 0.5, 0.2271], ["Si", 0.1667, 0.8333, 0.2271], ["Si", 0.0, 0.0, 0.2271], ["Si", 0.1667, 0.3333, 0.2271], ["Si", 0.3333, 0.6667, 0.2271], ["Si", 0.3333, 0.1667, 0.2271], ["Si", 0.5, 0.5, 0.2271], ["Si", 0.6667, 0.8333, 0.2271], ["Si", 0.5, 1.0, 0.2271], ["Si", 0.6667, 0.3333, 0.2271], ["Si", 0.8333, 0.6667, 0.2271], ["Si", 0.8333, 0.1667, 0.2271], ["C", 0.1667, 0.6667, 0.2413], ["C", 0.3333, 0.0, 0.2413], ["C", 0.1667, 0.1667, 0.2413], ["C", 0.3333, 0.5, 0.2413], ["C", 0.5, 0.8333, 0.2413], ["C", 0.5, 0.3333, 0.2413], ["C", 0.6667, 0.6667, 0.2413], ["C", 0.8333, 0.0, 0.2413], ["C", 0.6667, 0.1667, 0.2413], ["C", 0.8333, 0.5, 0.2413], ["C", 0.0, 0.8333, 0.2413], ["C", 0.0, 0.3333, 0.2413], ["H", 0.1667, 0.6667, 0.2654], ["H", 0.3333, 0.0, 0.2654], ["H", 0.1667, 0.1667, 0.2654], ["H", 0.3333, 0.5, 0.2654], ["H", 0.5, 0.8333, 0.2654], ["H", 0.5, 0.3333, 0.2654], ["H", 0.6667, 0.6667, 0.2654], ["H", 0.8333, 0.0, 0.2654], ["H", 0.6667, 0.1667, 0.2654], ["H", 0.8333, 0.5, 0.2654], ["H", 0.0, 0.8333, 0.2654], ["H", 0.0, 0.3333, 0.2654], ["O", 0.9676, 0.7174, 0.8074], ["Nd", 0.5112, 0.7474, 0.6875], ["Nd", 0.8943, 0.8083, 0.848], ["O", 0.117, 0.5417, 0.842], ["Hf", 0.4872, 0.0142, 0.7529], ["Hf", 0.4374, 0.0492, 0.8836], ["N", 0.6514, 0.8451, 0.9587], ["Hf", 0.5417, 0.3308, 0.8021], ["O", 0.1573, 0.835, 0.9618], ["O", 0.9338, 0.6094, 0.8681], ["O", 0.17, 0.6503, 0.7099], ["Hf", 0.1393, 0.4851, 0.6825], ["N", 0.2816, 0.1108, 0.8967], ["O", 0.3875, 0.4049, 0.8818], ["O", 0.8345, 0.3296, 0.8474], ["O", 0.8351, 0.1573, 0.6564], ["O", 0.4318, 0.6951, 0.9035], ["O", 0.4431, 0.1351, 0.7819], ["O", 0.4616, 0.8153, 0.7378], ["N", 0.9646, 0.2111, 0.7708], ["Hf", 0.8827, 0.3496, 0.7524], ["O", 0.3144, 0.1487, 0.9629], ["O", 0.6919, 0.473, 0.8331], ["Nd", 0.8482, 0.6525, 0.7539], ["O", 0.9842, 0.2093, 0.9039], ["N", 0.0006, 0.5087, 0.6576], ["O", 0.3161, 0.6425, 0.6545], ["O", 0.3776, 0.3666, 0.8167], ["O", 0.8567, 0.6814, 0.656], ["Hf", 0.4794, 0.8414, 0.9396], ["O", 0.5695, 0.4536, 0.7643], ["O", 0.6849, 0.5703, 0.8956], ["Hf", 0.2825, 0.2228, 0.8568], ["N", 0.3224, 0.7159, 0.8002], ["O", 0.4964, 0.5151, 0.9637], ["O", 0.1546, 0.8283, 0.6557], ["O", 0.3678, 0.4989, 0.7091], ["N", 0.181, 0.1721, 0.7089], ["Hf", 0.2705, 0.6882, 0.8766], ["Nd", 0.9587, 0.0422, 0.6784], ["Nd", 0.9544, 0.642, 0.9262], ["O", 0.694, 0.1448, 0.7368], ["N", 0.033, 0.5295, 0.7763], ["Nd", 0.7544, 0.9509, 0.7625], ["O", 0.3481, 0.1811, 0.654], ["O", 0.7056, 0.8512, 0.6552], ["O", 0.1722, 0.3381, 0.9629], ["O", 0.266, 0.8393, 0.9037], ["O", 0.8476, 0.1886, 0.9602], ["O", 0.6636, 0.7916, 0.8556], ["Hf", 0.3322, 0.3295, 0.6794], ["O", 0.5858, 0.9812, 0.7921], ["O", 0.4021, 0.8825, 0.8515], ["Hf", 0.0062, 0.3435, 0.8684], ["O", 0.5764, 0.7082, 0.7889], ["O", 0.757, 0.3754, 0.7859], ["Hf", 0.6782, 0.1981, 0.9317], ["N", 0.5937, 0.0099, 0.9077], ["Hf", 0.5343, 0.6165, 0.8798], ["Hf", 0.0076, 0.6861, 0.6849], ["O", 0.6649, 0.3515, 0.6534], ["Hf", 0.2545, 0.4877, 0.8137], ["Nd", 0.6368, 0.1858, 0.6849], ["Hf", 0.2337, 0.665, 0.7582], ["Hf", 0.1444, 0.2847, 0.7444], ["O", 0.1381, 0.5019, 0.9008], ["Hf", 0.041, 0.1196, 0.8048], ["O", 0.409, 0.0755, 0.7173], ["N", 0.5792, 0.2562, 0.8998], ["Hf", 0.1679, 0.9894, 0.9328], ["O", 0.1597, 0.1093, 0.7685], ["O", 0.0233, 0.3385, 0.7163], ["O", 0.9851, 0.8731, 0.9074], ["O", 0.3199, 0.6777, 0.9635], ["O", 0.5078, 0.0228, 0.9636], ["N", 0.0115, 0.8398, 0.7161], ["O", 0.133, 0.0283, 0.8346], ["Nd", 0.2678, 0.9284, 0.8118], ["O", 0.5076, 0.9807, 0.6561], ["Nd", 0.8339, 0.967, 0.9243], ["Hf", 0.5248, 0.8128, 0.8202], ["O", 0.3907, 0.6154, 0.8476], ["Hf", 0.1978, 0.0113, 0.7319], ["Nd", 0.4543, 0.3474, 0.93], ["Hf", 0.038, 0.3636, 0.9371], ["O", 0.4928, 0.5043, 0.6547], ["O", 0.654, 0.3309, 0.9625], ["O", 0.6716, 0.7263, 0.7289], ["O", 0.0175, 0.0132, 0.9609], ["O", 0.4347, 0.1662, 0.8424], ["O", 0.0024, 0.5, 0.9633], ["Hf", 0.7356, 0.4222, 0.8744], ["O", 0.8329, 0.6731, 0.9625], ["N", 0.8582, 0.9387, 0.8058], ["N", 0.1126, 0.2818, 0.8393], ["N", 0.1655, 0.3215, 0.6567], ["Hf", 0.4943, 0.58, 0.7529], ["O", 0.8592, 0.3734, 0.9105], ["Hf", 0.9246, 0.5161, 0.817], ["N", 0.276, 0.479, 0.7663], ["O", 0.8596, 0.4941, 0.722], ["O", 0.2503, 0.8744, 0.7597]]}, "structure_after_r2scan": {"lattice_angstrom": [[9.228, 5.328, 0.0], [-9.228, 5.328, 0.0], [0.0, 0.0, 44.35]], "sites_fractional": [["Si", 0.0001, 0.502, 0.6191], ["Si", 0.1726, 0.8363, 0.6184], ["Si", 0.0034, 0.9997, 0.6085], ["Si", 0.1663, 0.3312, 0.6183], ["Si", 0.3324, 0.6623, 0.6195], ["Si", 0.3421, 0.1662, 0.617], ["Si", 0.5005, 0.4998, 0.6185], ["Si", 0.6747, 0.8362, 0.6201], ["Si", 0.5042, 0.9988, 0.6201], ["Si", 0.6676, 0.3376, 0.6182], ["Si", 0.8349, 0.6652, 0.6194], ["Si", 0.8329, 0.1736, 0.619], ["C", 0.1694, 0.6683, 0.6045], ["C", 0.3378, 0.999, 0.604], ["C", 0.1716, 0.1668, 0.6034], ["C", 0.3329, 0.498, 0.604], ["C", 0.5033, 0.8307, 0.6059], ["C", 0.5017, 0.3358, 0.603], ["C", 0.6696, 0.6679, 0.6052], ["C", 0.8366, 0.0047, 0.6045], ["C", 0.667, 0.1679, 0.6041], ["C", 0.8354, 0.5019, 0.6037], ["C", 0.0021, 0.832, 0.6036], ["C", 0.0014, 0.3348, 0.6044], ["Si", 0.1677, 0.6669, 0.5618], ["Si", 0.335, 0.9995, 0.5615], ["Si", 0.1682, 0.1674, 0.56], ["Si", 0.3329, 0.4999, 0.5616], ["Si", 0.5, 0.832, 0.5624], ["Si", 0.5008, 0.334, 0.5611], ["Si", 0.6663, 0.666, 0.562], ["Si", 0.8329, 0.0009, 0.5605], ["Si", 0.6667, 0.1674, 0.5618], ["Si", 0.8333, 0.5, 0.5616], ["Si", 0.0002, 0.8319, 0.5603], ["Si", 0.0, 0.3344, 0.5617], ["C", 0.1667, 0.5, 0.5471], ["C", 0.3333, 0.8333, 0.5471], ["C", 0.1667, 1.0, 0.5471], ["C", 0.3333, 0.3333, 0.5471], ["C", 0.5, 0.6667, 0.5471], ["C", 0.5, 0.1667, 0.5471], ["C", 0.6667, 0.5, 0.5471], ["C", 0.8333, 0.8333, 0.5471], ["C", 0.6667, 1.0, 0.5471], ["C", 0.8333, 0.3333, 0.5471], ["C", 0.0, 0.6667, 0.5471], ["C", 0.0, 0.1667, 0.5471], ["Si", 0.1667, 0.5, 0.5044], ["Si", 0.3333, 0.8333, 0.5044], ["Si", 0.1667, 1.0, 0.5044], ["Si", 0.3333, 0.3333, 0.5044], ["Si", 0.5, 0.6667, 0.5044], ["Si", 0.5, 0.1667, 0.5044], ["Si", 0.6667, 0.5, 0.5044], ["Si", 0.8333, 0.8333, 0.5044], ["Si", 0.6667, 1.0, 0.5044], ["Si", 0.8333, 0.3333, 0.5044], ["Si", 0.0, 0.6667, 0.5044], ["Si", 0.0, 0.1667, 0.5044], ["C", 0.1667, 0.6667, 0.4901], ["C", 0.3333, 0.0, 0.4901], ["C", 0.1667, 0.1667, 0.4901], ["C", 0.3333, 0.5, 0.4901], ["C", 0.5, 0.8333, 0.4901], ["C", 0.5, 0.3333, 0.4901], ["C", 0.6667, 0.6667, 0.4901], ["C", 0.8333, 0.0, 0.4901], ["C", 0.6667, 0.1667, 0.4901], ["C", 0.8333, 0.5, 0.4901], ["C", 0.0, 0.8333, 0.4901], ["C", 0.0, 0.3333, 0.4901], ["Si", 0.1667, 0.6667, 0.4476], ["Si", 0.3333, 0.0, 0.4476], ["Si", 0.1667, 0.1667, 0.4476], ["Si", 0.3333, 0.5, 0.4476], ["Si", 0.5, 0.8333, 0.4476], ["Si", 0.5, 0.3333, 0.4476], ["Si", 0.6667, 0.6667, 0.4476], ["Si", 0.8333, 0.0, 0.4476], ["Si", 0.6667, 0.1667, 0.4476], ["Si", 0.8333, 0.5, 0.4476], ["Si", 0.0, 0.8333, 0.4476], ["Si", 0.0, 0.3333, 0.4476], ["C", 1.0, 0.5, 0.4335], ["C", 0.1667, 0.8333, 0.4335], ["C", 0.0, 0.0, 0.4335], ["C", 0.1667, 0.3333, 0.4335], ["C", 0.3333, 0.6667, 0.4335], ["C", 0.3333, 0.1667, 0.4335], ["C", 0.5, 0.5, 0.4335], ["C", 0.6667, 0.8333, 0.4335], ["C", 0.5, 1.0, 0.4335], ["C", 0.6667, 0.3333, 0.4335], ["C", 0.8333, 0.6667, 0.4335], ["C", 0.8333, 0.1667, 0.4335], ["Si", 1.0, 0.5, 0.3908], ["Si", 0.1667, 0.8333, 0.3908], ["Si", 0.0, 0.0, 0.3908], ["Si", 0.1667, 0.3333, 0.3908], ["Si", 0.3333, 0.6667, 0.3908], ["Si", 0.3333, 0.1667, 0.3908], ["Si", 0.5, 0.5, 0.3908], ["Si", 0.6667, 0.8333, 0.3908], ["Si", 0.5, 1.0, 0.3908], ["Si", 0.6667, 0.3333, 0.3908], ["Si", 0.8333, 0.6667, 0.3908], ["Si", 0.8333, 0.1667, 0.3908], ["C", 0.1667, 0.6667, 0.3766], ["C", 0.3333, 0.0, 0.3766], ["C", 0.1667, 0.1667, 0.3766], ["C", 0.3333, 0.5, 0.3766], ["C", 0.5, 0.8333, 0.3766], ["C", 0.5, 0.3333, 0.3766], ["C", 0.6667, 0.6667, 0.3766], ["C", 0.8333, 0.0, 0.3766], ["C", 0.6667, 0.1667, 0.3766], ["C", 0.8333, 0.5, 0.3766], ["C", 0.0, 0.8333, 0.3766], ["C", 0.0, 0.3333, 0.3766], ["H", 0.1667, 0.6667, 0.3525], ["H", 0.3333, 0.0, 0.3525], ["H", 0.1667, 0.1667, 0.3525], ["H", 0.3333, 0.5, 0.3525], ["H", 0.5, 0.8333, 0.3525], ["H", 0.5, 0.3333, 0.3525], ["H", 0.6667, 0.6667, 0.3525], ["H", 0.8333, 0.0, 0.3525], ["H", 0.6667, 0.1667, 0.3525], ["H", 0.8333, 0.5, 0.3525], ["H", 0.0, 0.8333, 0.3525], ["H", 0.0, 0.3333, 0.3525], ["Si", 0.9983, 0.5003, 0.0008], ["Si", 0.1618, 0.8305, 0.9994], ["Si", 0.9992, 0.0008, 0.9992], ["Si", 0.1694, 0.3345, 0.0009], ["Si", 0.3281, 0.6652, 0.0005], ["Si", 0.3282, 0.1633, 0.0006], ["Si", 0.498, 0.5018, 0.999], ["Si", 0.6617, 0.8309, 0.9979], ["Si", 0.4986, 0.0011, 0.0006], ["Si", 0.6616, 0.3322, 0.9997], ["Si", 0.8288, 0.6663, 0.999], ["Si", 0.8345, 0.1678, 0.9999], ["C", 0.1625, 0.6666, 0.0144], ["C", 0.33, 0.9975, 0.0137], ["C", 0.1643, 0.1658, 0.0144], ["C", 0.3323, 0.5011, 0.0145], ["C", 0.4972, 0.8334, 0.0141], ["C", 0.4959, 0.3317, 0.0137], ["C", 0.6645, 0.6672, 0.0137], ["C", 0.8317, 0.9996, 0.0127], ["C", 0.6671, 0.1674, 0.0137], ["C", 0.83, 0.4989, 0.0135], ["C", 0.9977, 0.8338, 0.0135], ["C", 0.9999, 0.3335, 0.0141], ["Si", 0.1658, 0.667, 0.0568], ["Si", 0.3324, 0.999, 0.0566], ["Si", 0.1662, 0.1663, 0.0568], ["Si", 0.3335, 0.5004, 0.0567], ["Si", 0.4997, 0.8331, 0.0565], ["Si", 0.4992, 0.3332, 0.0564], ["Si", 0.6662, 0.6669, 0.0561], ["Si", 0.8329, 0.9995, 0.0561], ["Si", 0.667, 0.1667, 0.0566], ["Si", 0.8324, 0.4997, 0.0564], ["Si", 0.9995, 0.8334, 0.0563], ["Si", 0.9999, 0.3332, 0.0568], ["C", 0.1667, 0.5, 0.0708], ["C", 0.3333, 0.8333, 0.0708], ["C", 0.1667, 1.0, 0.0708], ["C", 0.3333, 0.3333, 0.0708], ["C", 0.5, 0.6667, 0.0708], ["C", 0.5, 0.1667, 0.0708], ["C", 0.6667, 0.5, 0.0708], ["C", 0.8333, 0.8333, 0.0708], ["C", 0.6667, 1.0, 0.0708], ["C", 0.8333, 0.3333, 0.0708], ["C", 0.0, 0.6667, 0.0708], ["C", 0.0, 0.1667, 0.0708], ["Si", 0.1667, 0.5, 0.1135], ["Si", 0.3333, 0.8333, 0.1135], ["Si", 0.1667, 1.0, 0.1135], ["Si", 0.3333, 0.3333, 0.1135], ["Si", 0.5, 0.6667, 0.1135], ["Si", 0.5, 0.1667, 0.1135], ["Si", 0.6667, 0.5, 0.1135], ["Si", 0.8333, 0.8333, 0.1135], ["Si", 0.6667, 1.0, 0.1135], ["Si", 0.8333, 0.3333, 0.1135], ["Si", 0.0, 0.6667, 0.1135], ["Si", 0.0, 0.1667, 0.1135], ["C", 0.1667, 0.6667, 0.1278], ["C", 0.3333, 0.0, 0.1278], ["C", 0.1667, 0.1667, 0.1278], ["C", 0.3333, 0.5, 0.1278], ["C", 0.5, 0.8333, 0.1278], ["C", 0.5, 0.3333, 0.1278], ["C", 0.6667, 0.6667, 0.1278], ["C", 0.8333, 0.0, 0.1278], ["C", 0.6667, 0.1667, 0.1278], ["C", 0.8333, 0.5, 0.1278], ["C", 0.0, 0.8333, 0.1278], ["C", 0.0, 0.3333, 0.1278], ["Si", 0.1667, 0.6667, 0.1703], ["Si", 0.3333, 0.0, 0.1703], ["Si", 0.1667, 0.1667, 0.1703], ["Si", 0.3333, 0.5, 0.1703], ["Si", 0.5, 0.8333, 0.1703], ["Si", 0.5, 0.3333, 0.1703], ["Si", 0.6667, 0.6667, 0.1703], ["Si", 0.8333, 0.0, 0.1703], ["Si", 0.6667, 0.1667, 0.1703], ["Si", 0.8333, 0.5, 0.1703], ["Si", 0.0, 0.8333, 0.1703], ["Si", 0.0, 0.3333, 0.1703], ["C", 1.0, 0.5, 0.1844], ["C", 0.1667, 0.8333, 0.1844], ["C", 0.0, 0.0, 0.1844], ["C", 0.1667, 0.3333, 0.1844], ["C", 0.3333, 0.6667, 0.1844], ["C", 0.3333, 0.1667, 0.1844], ["C", 0.5, 0.5, 0.1844], ["C", 0.6667, 0.8333, 0.1844], ["C", 0.5, 1.0, 0.1844], ["C", 0.6667, 0.3333, 0.1844], ["C", 0.8333, 0.6667, 0.1844], ["C", 0.8333, 0.1667, 0.1844], ["Si", 1.0, 0.5, 0.2271], ["Si", 0.1667, 0.8333, 0.2271], ["Si", 0.0, 0.0, 0.2271], ["Si", 0.1667, 0.3333, 0.2271], ["Si", 0.3333, 0.6667, 0.2271], ["Si", 0.3333, 0.1667, 0.2271], ["Si", 0.5, 0.5, 0.2271], ["Si", 0.6667, 0.8333, 0.2271], ["Si", 0.5, 1.0, 0.2271], ["Si", 0.6667, 0.3333, 0.2271], ["Si", 0.8333, 0.6667, 0.2271], ["Si", 0.8333, 0.1667, 0.2271], ["C", 0.1667, 0.6667, 0.2413], ["C", 0.3333, 0.0, 0.2413], ["C", 0.1667, 0.1667, 0.2413], ["C", 0.3333, 0.5, 0.2413], ["C", 0.5, 0.8333, 0.2413], ["C", 0.5, 0.3333, 0.2413], ["C", 0.6667, 0.6667, 0.2413], ["C", 0.8333, 0.0, 0.2413], ["C", 0.6667, 0.1667, 0.2413], ["C", 0.8333, 0.5, 0.2413], ["C", 0.0, 0.8333, 0.2413], ["C", 0.0, 0.3333, 0.2413], ["H", 0.1667, 0.6667, 0.2654], ["H", 0.3333, 0.0, 0.2654], ["H", 0.1667, 0.1667, 0.2654], ["H", 0.3333, 0.5, 0.2654], ["H", 0.5, 0.8333, 0.2654], ["H", 0.5, 0.3333, 0.2654], ["H", 0.6667, 0.6667, 0.2654], ["H", 0.8333, 0.0, 0.2654], ["H", 0.6667, 0.1667, 0.2654], ["H", 0.8333, 0.5, 0.2654], ["H", 0.0, 0.8333, 0.2654], ["H", 0.0, 0.3333, 0.2654], ["O", 0.9455, 0.6717, 0.8056], ["Nd", 0.5273, 0.7046, 0.6895], ["Nd", 0.901, 0.7814, 0.847], ["O", 0.1198, 0.5076, 0.8416], ["Hf", 0.488, 0.9762, 0.7514], ["Hf", 0.4414, 0.0233, 0.8841], ["N", 0.6515, 0.8374, 0.9596], ["Hf", 0.5483, 0.297, 0.8037], ["O", 0.1529, 0.8292, 0.9613], ["O", 0.9418, 0.5914, 0.8682], ["O", 0.1519, 0.6259, 0.7117], ["Hf", 0.1372, 0.4806, 0.6825], ["N", 0.2842, 0.0864, 0.8976], ["O", 0.392, 0.3796, 0.8822], ["O", 0.8401, 0.3018, 0.8501], ["O", 0.8303, 0.1733, 0.656], ["O", 0.4408, 0.6724, 0.9043], ["O", 0.4554, 0.1031, 0.7822], ["O", 0.4564, 0.7736, 0.7367], ["N", 0.9663, 0.1709, 0.7691], ["Hf", 0.8687, 0.3023, 0.7546], ["O", 0.3096, 0.1448, 0.9633], ["O", 0.6952, 0.4385, 0.8345], ["Nd", 0.8558, 0.6076, 0.7533], ["O", 0.9801, 0.1907, 0.906], ["N", 0.0045, 0.5099, 0.6576], ["O", 0.3213, 0.639, 0.6569], ["O", 0.3852, 0.3396, 0.8178], ["O", 0.8574, 0.6795, 0.6558], ["Hf", 0.4778, 0.8241, 0.9392], ["O", 0.585, 0.4287, 0.767], ["O", 0.6904, 0.5441, 0.8983], ["Hf", 0.2867, 0.1946, 0.8574], ["N", 0.3215, 0.6893, 0.8017], ["O", 0.4928, 0.4975, 0.963], ["O", 0.1629, 0.8382, 0.6552], ["O", 0.3811, 0.4667, 0.7122], ["N", 0.1792, 0.1482, 0.708], ["Hf", 0.2778, 0.6618, 0.877], ["Nd", 0.9587, 0.0926, 0.6825], ["Nd", 0.9473, 0.6312, 0.9267], ["O", 0.6978, 0.0895, 0.7336], ["N", 0.0235, 0.4948, 0.7747], ["Nd", 0.7509, 0.9098, 0.7633], ["O", 0.3484, 0.1711, 0.6534], ["O", 0.7056, 0.8549, 0.6567], ["O", 0.1686, 0.3325, 0.9638], ["O", 0.2846, 0.814, 0.9042], ["O", 0.8471, 0.1815, 0.9613], ["O", 0.6746, 0.7668, 0.8571], ["Hf", 0.3289, 0.3095, 0.6795], ["O", 0.588, 0.9476, 0.7908], ["O", 0.4113, 0.8601, 0.8514], ["Hf", 0.0139, 0.315, 0.8686], ["O", 0.5735, 0.6756, 0.7908], ["O", 0.7557, 0.3215, 0.7898], ["Hf", 0.6771, 0.18, 0.9334], ["N", 0.6048, 0.993, 0.9083], ["Hf", 0.5419, 0.5918, 0.8809], ["Hf", 0.0175, 0.6932, 0.6821], ["O", 0.6627, 0.3466, 0.6541], ["Hf", 0.2644, 0.4583, 0.8154], ["Nd", 0.6365, 0.1863, 0.6879], ["Hf", 0.233, 0.6355, 0.7601], ["Hf", 0.1504, 0.2615, 0.7447], ["O", 0.1427, 0.4782, 0.9006], ["Hf", 0.0441, 0.0875, 0.8043], ["O", 0.4157, 0.059, 0.7184], ["N", 0.5799, 0.2325, 0.9003], ["Hf", 0.1586, 0.9839, 0.9344], ["O", 0.1727, 0.0891, 0.7677], ["O", 0.0248, 0.3035, 0.7137], ["O", 0.9801, 0.8589, 0.9077], ["O", 0.3185, 0.6698, 0.9641], ["O", 0.5048, 0.01, 0.963], ["N", 0.0128, 0.8058, 0.7198], ["O", 0.1364, 0.9929, 0.834], ["Nd", 0.2856, 0.9106, 0.8115], ["O", 0.512, 0.9975, 0.6562], ["Nd", 0.8272, 0.9508, 0.9241], ["Hf", 0.5319, 0.7893, 0.8213], ["O", 0.4, 0.5919, 0.8485], ["Hf", 0.2004, 0.9869, 0.7315], ["Nd", 0.4596, 0.3276, 0.9301], ["Hf", 0.0351, 0.3549, 0.9378], ["O", 0.4895, 0.4977, 0.6555], ["O", 0.6479, 0.3177, 0.9626], ["O", 0.6744, 0.6939, 0.7309], ["O", 0.0085, 0.0077, 0.9613], ["O", 0.4362, 0.1344, 0.8427], ["O", 0.0035, 0.4975, 0.9633], ["Hf", 0.743, 0.3983, 0.8766], ["O", 0.8306, 0.6661, 0.9627], ["N", 0.8597, 0.9118, 0.8072], ["N", 0.1178, 0.2491, 0.8396], ["N", 0.1611, 0.3097, 0.6574], ["Hf", 0.5005, 0.5464, 0.7552], ["O", 0.8595, 0.3664, 0.9131], ["Hf", 0.9252, 0.4829, 0.8177], ["N", 0.2783, 0.4521, 0.7682], ["O", 0.815, 0.4114, 0.7246], ["O", 0.2575, 0.849, 0.7599]]}, "definitions": "The barrier for holes is the channel's valence edge less the insulator's, and that for electrons is the insulator's conduction edge less the channel's. By our own rule, the glass's valence edge passes over one filled level for every 20 anions, which in oxides usually puts it 0.2 to 0.7 eV under the highest, and with nitrogen can put it further. Its conduction edge passes over up to as many empty levels that are spread over fewer than ten atoms.", "run_times": ["r²SCAN and HSE06 on the channel's crystal in our DFT code (8 atoms): 8 s on 16 vCPUs (Intel Xeon).", "melt, quench and vibrations of the glass with PET-MAD, 6 runs (99 atoms): 1,152 to 2,224 s each on 4 vCPUs (AMD EPYC, Intel Xeon).", "r²SCAN relaxation of the glass in our DFT code, 6 runs (99 atoms): 257 to 959 s each on 16 vCPUs (Intel Xeon).", "levels of the glass in our DFT code, once with HSE06 and twice with dielectric-dependent PBE0, 6 runs (99 atoms): 677 to 1,333 s each on 16 vCPUs (Intel Xeon).", "melt and quench of the insulator on the channel with PET-MAD, 10 runs (270 atoms): 769 to 2,527 s each on 16 vCPUs (AMD EPYC, Intel Xeon).", "r²SCAN relaxation of the stack in our DFT code, 10 runs (366 atoms): 341 to 886 s each on 16 vCPUs (Intel Xeon)."]}